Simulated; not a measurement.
{"material": "amorphous SiO₂/largely crystalline HfO₂ with an oxide layer of 75% V and 25% Ge", "family": "dipole layers between amorphous silica and largely crystalline hafnia", "design": {"dopant": "Ge", "codopant": "V", "share": 75}, "added_cations_1e14_per_cm2": {"Ge": 1.81, "V": 5.44}, "method": "Learned potentials made this structure. NEP89 quenched the two films, and PET-MAD relaxed them, and then, with every mass set to 25 u, melted the middle of the stack at 5000 K, held it at 3200 K for 4.5 ps, cooled it to 1400 K in 9 ps and then to 100 K, and relaxed it. r²SCAN at 500 eV (PAW, Γ point, dipole correction) then relaxed it for up to 12 steps, towards 0.12 eV/Å. Atoms tagged 0 stayed where the potentials put them, and those tagged 2 moved as one body. The undoped stacks' and crystalline oxides' values were calculated beforehand in the DFT code, with the same PAW files. A threshold shift is the vacuum step of a blank, which is the same stack with a layer of HfO₂, less this stack's.", "check_against_measurements": "This method missed its check: for six elements, differences between mean shifts were 0.32 V off, where 0.25 was allowed and predicting no change gives 0.44. That supports a large change's direction, and not its size. The other quantities are unchecked. No measured shift was compared for Ge. No measured shift was compared for V.", "limits": "There is no silicon channel, gate metal or fixed charge, and the layer was put at the interface by hand. The potentials have no explicit long-range electrostatics. PET-MAD's energies favour large dipoles more than r²SCAN's do, so it probably exaggerates differences between layers. The slab's free faces can set its gap. The melt's height is fixed by an assumed volume for each oxide, which the added thickness mostly repeats.", "note": "This is one small glass. Its step scatters from glass to glass by 0.6 to 1.2 V, depending on the layer, so only the mean of many is a prediction. A state's shares are as the DFT code divides it among the atoms, and another division would give other shares.", "zero_of_the_shifts": "The blank only adds HfO₂ to HfO₂, which should shift nothing, yet its vacuum step lies 0.26 ± 0.05 V from that of the stack with no layer, for an unknown cause. So the zero of these shifts is unsure by about that much, and those from the blank were mostly more negative than the measured ones.", "threshold_shift_of_all_cells_V": {"mean": -0.283, "standard_error": 0.065, "cells": 126, "mean_from_the_stack_with_no_layer": -0.012}, "left_out_of_the_mean_because": "the gap was under 0.2 eV", "r2SCAN": {"vacuum_step_hafnia_less_silica_eV": -2.924, "slab_gap_eV": 0.02, "highest_filled_state_shares": {"O": 0.96, "Si": 0.04, "Hf": 0.0, "V": 0.0, "Ge": 0.0}, "lowest_empty_state_shares": {"O": 0.24, "Si": 0.0, "Hf": 0.05, "V": 0.71, "Ge": 0.0}, "threshold_shift_V": 1.249, "largest_force_left_eV_per_angstrom": 0.086, "dopants": {"Ge": {"effective_coordination_number": 3.96, "oxygen_bond_angstrom": 1.751, "share_of_its_oxygens_on_Si": 0.5, "share_of_its_oxygens_on_Hf": 0.38}, "V": {"effective_coordination_number": 3.92, "oxygen_bond_angstrom": 1.735, "share_of_its_oxygens_on_Si": 0.19, "share_of_its_oxygens_on_Hf": 0.69}}, "Si_O_Si_bridges": 39, "oxygens_on_one_Si": 18, "O_O_bonds": 0}, "structure_from_the_learned_potentials": {"cell_angstrom": [10.5, 10.5, 30.0], "elements": "O O O Si O O O Si Si Si O O O O Si O O O O O O O O O O Si Si O O O Si Si O Si O O Si O O O Si Si Si O Si O O Si O O O O O O O O Si O Si O O Si Si O Si O Si Si O Si O O O Hf O O Hf O O Hf O O O Hf O O Hf Hf Hf O O Hf Hf O O O Hf Hf O O O O O O O Hf O Hf Hf Hf O O O O O O O Hf O O Hf O O Hf O Hf O O O Hf Hf O Hf O O O O O O O O Hf Hf O O V V V O O V O Ge O O O Ge V O V O O O O O O O O O O O", "tags": "100111011010110110000010100110101110001000001010011100100010110000110111221221111112122221112211212222122111121212221111221121111111212112222121111111111111111111111111111", "positions_angstrom": [[2.256, 10.055, 13.107], [8.244, 7.063, 5.186], [1.873, 1.411, 7.005], [3.731, 0.841, 10.098], [8.398, 5.806, 11.609], [0.749, 8.031, 11.68], [1.326, 9.439, 7.274], [6.97, 5.664, 10.875], [9.409, 2.467, 9.546], [7.905, 9.722, 8.482], [4.43, 4.657, 13.286], [9.821, 8.393, 6.464], [7.191, 0.612, 12.226], [1.942, 4.484, 14.582], [4.308, 3.884, 6.395], [9.984, 0.118, 12.317], [6.257, 4.28, 11.432], [9.495, 9.501, 8.811], [7.973, 9.884, 5.271], [5.726, 4.216, 5.671], [7.394, 2.097, 5.538], [3.8, 10.243, 7.5], [7.983, 1.747, 9.981], [7.485, 3.846, 7.588], [7.242, 5.798, 9.304], [7.238, 3.66, 5.975], [0.405, 1.994, 6.755], [10.459, 2.103, 10.729], [2.287, 6.343, 10.244], [1.698, 5.361, 7.741], [6.126, 9.197, 15.373], [2.68, 9.256, 8.122], [6.122, 2.587, 13.587], [3.239, 0.841, 12.981], [5.586, 6.852, 17.459], [7.784, 0.582, 7.601], [1.443, 4.853, 6.211], [3.001, 4.612, 5.7], [3.105, 1.87, 14.225], [8.394, 4.509, 5.196], [8.338, 4.94, 8.446], [3.43, 1.327, 7.395], [1.965, 6.646, 8.68], [0.536, 7.417, 8.738], [6.913, 0.68, 10.624], [4.382, 4.26, 7.998], [9.206, 4.087, 9.519], [0.031, 8.687, 7.867], [7.431, 8.528, 7.443], [2.838, 9.964, 9.68], [5.322, 0.798, 10.455], [7.179, 2.486, 17.358], [0.649, 3.451, 6.118], [0.347, 5.81, 5.408], [7.185, 9.753, 9.897], [4.195, 2.248, 6.308], [9.213, 5.822, 5.723], [9.158, 5.789, 7.35], [7.161, 7.108, 17.267], [9.852, 1.128, 5.874], [2.607, 6.627, 12.896], [10.077, 1.768, 12.271], [8.248, 0.815, 6.047], [3.086, 7.684, 8.062], [8.273, 8.459, 6.028], [10.147, 2.132, 8.15], [1.521, 6.58, 11.65], [5.946, 4.106, 13.033], [3.798, 1.894, 8.867], [6.192, 0.955, 13.449], [4.731, 9.359, 16.206], [1.519, 0.729, 16.121], [9.197, 1.014, 22.538], [5.274, 9.85, 23.239], [4.725, 6.145, 20.792], [4.0, 2.708, 24.436], [5.473, 6.171, 22.926], [3.764, 9.211, 18.698], [9.515, 7.922, 22.184], [3.824, 4.342, 20.407], [8.939, 2.873, 12.682], [2.857, 2.368, 20.543], [0.691, 2.161, 13.367], [2.893, 7.733, 24.183], [9.79, 5.656, 14.629], [1.105, 4.384, 22.743], [5.367, 2.638, 22.896], [7.827, 0.971, 24.074], [0.436, 6.38, 22.726], [1.984, 4.446, 19.522], [4.528, 1.556, 17.321], [3.413, 0.33, 20.504], [2.653, 4.387, 24.046], [3.454, 9.688, 24.631], [8.911, 3.941, 22.158], [7.254, 8.464, 16.299], [0.035, 2.582, 23.003], [1.429, 2.581, 19.134], [6.072, 8.119, 23.728], [6.922, 5.958, 24.423], [3.859, 4.291, 22.4], [6.387, 4.356, 22.519], [0.142, 2.16, 20.784], [8.787, 9.492, 24.036], [1.199, 8.328, 23.273], [9.444, 4.805, 12.878], [9.871, 5.788, 20.662], [9.294, 8.888, 18.779], [6.542, 3.131, 19.102], [8.048, 7.592, 23.598], [7.605, 4.713, 19.622], [9.196, 2.641, 24.556], [2.175, 9.495, 21.028], [1.522, 2.717, 24.608], [1.623, 6.142, 24.487], [1.177, 0.725, 23.068], [2.9, 6.77, 18.702], [8.915, 1.762, 16.837], [4.874, 9.534, 21.051], [1.855, 6.636, 21.143], [10.284, 9.821, 22.474], [3.927, 7.761, 22.524], [9.601, 10.084, 20.51], [3.153, 10.499, 17.178], [6.211, 0.028, 24.814], [3.786, 7.609, 17.124], [4.78, 4.087, 18.506], [7.815, 1.927, 20.235], [0.276, 8.791, 14.342], [3.465, 7.879, 20.513], [1.466, 2.546, 15.087], [4.567, 3.821, 15.772], [7.959, 4.284, 23.921], [9.862, 3.367, 15.992], [6.49, 0.91, 22.509], [9.975, 2.352, 18.496], [0.587, 5.316, 11.98], [6.721, 2.723, 24.404], [9.352, 6.017, 23.934], [3.877, 0.912, 22.56], [4.078, 5.999, 24.445], [0.989, 6.239, 19.228], [2.752, 1.107, 24.207], [5.326, 2.842, 20.687], [7.891, 7.54, 18.657], [9.301, 1.278, 19.95], [0.417, 9.635, 15.817], [4.037, 3.195, 17.122], [6.153, 6.914, 11.598], [2.261, 3.096, 17.133], [6.82, 7.047, 13.244], [3.056, 1.42, 11.472], [0.684, 9.415, 12.719], [2.167, 0.744, 18.774], [5.762, 8.079, 14.203], [6.945, 5.232, 13.76], [9.534, 5.164, 16.254], [3.166, 5.528, 14.113], [8.8, 0.32, 18.335], [8.328, 5.245, 21.05], [7.431, 6.533, 21.833], [0.454, 8.102, 19.251], [9.676, 0.422, 15.566], [8.199, 7.795, 13.355], [7.914, 5.779, 16.666], [2.114, 8.864, 16.491], [4.756, 0.291, 13.144], [0.069, 5.591, 17.573], [3.538, 6.468, 15.466], [9.997, 8.739, 16.884], [6.672, 0.142, 14.808]]}, "structure_after_r2SCAN": {"cell_angstrom": [10.5, 10.5, 30.0], "elements": "O O O Si O O O Si Si Si O O O O Si O O O O O O O O O O Si Si O O O Si Si O Si O O Si O O O Si Si Si O Si O O Si O O O O O O O O Si O Si O O Si Si O Si O Si Si O Si O O O Hf O O Hf O O Hf O O O Hf O O Hf Hf Hf O O Hf Hf O O O Hf Hf O O O O O O O Hf O Hf Hf Hf O O O O O O O Hf O O Hf O O Hf O Hf O O O Hf Hf O Hf O O O O O O O O Hf Hf O O V V V O O V O Ge O O O Ge V O V O O O O O O O O O O O", "tags": "100111011010110110000010100110101110001000001010011100100010110000110111221221111112122221112211212222122111121212221111221121111111212112222121111111111111111111111111111", "positions_angstrom": [[2.399, 10.131, 13.214], [8.244, 7.063, 5.186], [1.873, 1.411, 7.005], [3.765, 0.833, 10.09], [8.5, 5.791, 11.624], [0.896, 8.07, 11.816], [1.326, 9.439, 7.274], [7.068, 5.638, 10.903], [9.431, 2.475, 9.552], [7.905, 9.722, 8.482], [4.633, 4.691, 13.394], [9.821, 8.393, 6.464], [7.271, 0.62, 12.203], [2.119, 4.46, 14.709], [4.308, 3.884, 6.395], [10.138, 0.181, 12.447], [6.377, 4.254, 11.488], [9.495, 9.501, 8.811], [7.973, 9.884, 5.271], [5.726, 4.216, 5.671], [7.394, 2.097, 5.538], [3.8, 10.243, 7.5], [8.001, 1.761, 9.965], [7.485, 3.846, 7.588], [7.266, 5.8, 9.327], [7.238, 3.66, 5.975], [0.405, 1.994, 6.755], [10.476, 2.108, 10.738], [2.3, 6.373, 10.254], [1.698, 5.361, 7.741], [6.421, 9.159, 15.374], [2.68, 9.256, 8.122], [6.294, 2.589, 13.666], [3.375, 0.919, 12.999], [5.926, 6.861, 17.519], [7.784, 0.582, 7.601], [1.443, 4.853, 6.211], [3.001, 4.612, 5.7], [3.23, 2.031, 14.152], [8.394, 4.509, 5.196], [8.338, 4.94, 8.446], [3.43, 1.327, 7.395], [1.965, 6.646, 8.68], [0.536, 7.417, 8.738], [6.947, 0.689, 10.611], [4.382, 4.26, 7.998], [9.22, 4.093, 9.511], [0.031, 8.687, 7.867], [7.431, 8.528, 7.443], [2.856, 9.963, 9.682], [5.358, 0.81, 10.447], [7.489, 2.633, 17.497], [0.649, 3.451, 6.118], [0.347, 5.81, 5.408], [7.2, 9.75, 9.903], [4.195, 2.248, 6.308], [9.213, 5.822, 5.723], [9.158, 5.789, 7.35], [7.496, 7.177, 17.331], [9.852, 1.128, 5.874], [2.73, 6.55, 12.932], [10.194, 1.832, 12.311], [8.248, 0.815, 6.047], [3.086, 7.684, 8.062], [8.273, 8.459, 6.028], [10.147, 2.132, 8.15], [1.613, 6.589, 11.703], [6.126, 4.102, 13.101], [3.798, 1.894, 8.867], [6.338, 0.962, 13.469], [5.066, 9.297, 16.274], [2.213, 0.657, 16.069], [9.547, 1.107, 22.644], [5.623, 9.944, 23.345], [5.061, 6.207, 20.889], [4.349, 2.801, 24.542], [5.822, 6.264, 23.032], [4.168, 9.146, 18.79], [9.871, 8.018, 22.289], [4.09, 4.428, 20.509], [9.016, 2.888, 12.747], [3.164, 2.452, 20.705], [0.834, 2.342, 13.33], [3.243, 7.827, 24.288], [9.99, 5.748, 14.658], [1.455, 4.477, 22.849], [5.716, 2.731, 23.002], [8.177, 1.064, 24.18], [0.785, 6.474, 22.832], [2.245, 4.486, 19.616], [4.896, 1.594, 17.217], [3.787, 0.424, 20.649], [3.002, 4.48, 24.151], [3.804, 9.782, 24.737], [9.268, 4.028, 22.28], [7.582, 8.467, 16.281], [0.384, 2.675, 23.109], [1.791, 2.603, 19.239], [6.422, 8.213, 23.834], [7.271, 6.052, 24.529], [4.209, 4.384, 22.506], [6.737, 4.45, 22.625], [0.484, 2.244, 20.883], [9.137, 9.586, 24.142], [1.548, 8.422, 23.379], [9.533, 4.821, 12.957], [10.211, 5.87, 20.772], [9.62, 9.024, 18.912], [6.837, 3.276, 19.219], [8.398, 7.686, 23.703], [7.86, 4.87, 19.744], [9.545, 2.734, 24.662], [2.542, 9.577, 21.113], [1.872, 2.81, 24.714], [1.973, 6.236, 24.593], [1.527, 0.818, 23.174], [3.229, 6.759, 18.803], [9.225, 1.878, 16.975], [5.243, 9.631, 21.16], [2.195, 6.71, 21.23], [10.634, 9.914, 22.58], [4.276, 7.854, 22.63], [9.951, 10.192, 20.619], [3.656, 10.493, 17.301], [6.56, 0.121, 24.92], [4.112, 7.539, 17.198], [4.99, 4.062, 18.599], [8.143, 2.122, 20.363], [0.5, 8.927, 14.503], [3.81, 7.933, 20.593], [1.559, 2.439, 15.135], [4.806, 3.974, 15.85], [8.309, 4.378, 24.027], [10.107, 3.509, 16.125], [6.84, 1.003, 22.615], [10.349, 2.406, 18.575], [0.644, 5.355, 12.024], [7.07, 2.817, 24.51], [9.701, 6.11, 24.039], [4.226, 1.005, 22.666], [4.428, 6.092, 24.551], [1.287, 6.3, 19.3], [3.102, 1.201, 24.313], [5.629, 2.937, 20.806], [8.206, 7.697, 18.699], [9.599, 1.403, 20.045], [0.968, 9.732, 15.938], [4.306, 3.221, 17.145], [6.272, 6.887, 11.659], [2.542, 3.097, 17.192], [7.054, 7.029, 13.242], [3.127, 1.412, 11.475], [0.838, 9.475, 12.824], [2.674, 0.819, 18.862], [6.008, 8.043, 14.232], [7.186, 5.201, 13.795], [9.858, 5.288, 16.306], [3.308, 5.503, 14.193], [9.016, 0.442, 18.474], [8.647, 5.352, 21.174], [7.752, 6.673, 21.943], [0.773, 8.172, 19.307], [10.448, 0.911, 15.683], [8.422, 7.811, 13.278], [8.248, 5.836, 16.8], [2.43, 8.843, 16.631], [4.878, 0.341, 13.213], [0.436, 5.766, 17.578], [3.7, 6.491, 15.529], [10.345, 9.164, 17.03], [6.895, 0.114, 14.783]]}, "run_times": ["melt and quench of 2 cells with the learned potential PET-MAD, 64 runs (171 atoms): 2,425 to 5,981 s each on 4 vCPUs (AMD EPYC, Intel Xeon).", "r²SCAN relaxation, 128 runs (171 atoms): 120 to 1,253 s each on 16 vCPUs (AMD EPYC, Intel Xeon).", "HSE06 single point, 4 runs (171 atoms): 640 to 1,909 s each on 16 vCPUs (AMD EPYC, Intel Xeon)."]}